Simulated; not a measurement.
{"formula": "Zr4GaC2S", "space_group": "P-6m2", "property": "orbital make-up of the electronic states", "method": {"name": "r²SCAN, with Löwdin's projections of the states", "program": "our DFT code", "known_error": "In our tests on 61 crystals, our DFT code and VASP agreed within 0.05 eV on a centre and 1 point on a share nine times in ten, but another choice of orbitals often changes a share by 10 to 60% of itself, and typically moves a centre by 0.1 eV, or by 0.3 for an early metal's d and 0.7 for a metal's p."}, "notes": ["Our DFT code projects the states on free atoms' orbitals, made orthogonal by Löwdin's method, and our own script averages over energy, so counts and shares are approximate.", "A shell's centre is the mean energy of the middle 80% of its filled states, over all its element's atoms, and its marks are the means around their 10% and 90% points. Its count includes its share of the bonds, so a formally empty shell has one too.", "Energies are from the Fermi level, and states are counted down to −17 eV. A shell may have gaps between its marks, so its centre is a mean and needn't be a level. Weight in a distant band can pull a mark far out, and the centre too.", "Densities of states are of both spins, and are converged to about 5%, except beside narrow peaks and in dips. Those at the Fermi level are averaged over about 0.1 eV, so beside a steep edge they take in its tail.", "The rest of the states lies in shells that aren't named, such as most elements' outer s, or in no orbital, as between the atoms. Most metals' empty p shells aren't projected on, so their neighbours' counts and shares take in part of that weight."], "structure": {"cell": {"a": 3.382, "c": 13.14}, "sites": [["Zr", "2g", 0, 0, 0.3604], ["Zr", "2h", "1/3", "2/3", 0.1711], ["Ga", "1a", 0, 0, 0], ["C", "2i", "2/3", "1/3", 0.2656], ["S", "1d", "1/3", "2/3", 0.5]], "relaxed_in": "r²SCAN", "starting_structure": "a calculated one from the Open Quantum Materials Database"}, "values": {"filled_shells": {"Zr 4d": {"electrons_per_atom": 2.9, "centre_eV": -2.92, "lower_mark_eV": null, "upper_mark_eV": -0.5}, "Ga 4s": {"electrons_per_atom": 1.3, "centre_eV": -5.69, "lower_mark_eV": -7.6, "upper_mark_eV": -3.0}, "Ga 4p": {"electrons_per_atom": 2.2, "centre_eV": -1.76, "lower_mark_eV": -5.7, "upper_mark_eV": -0.6}, "C 2p": {"electrons_per_atom": 3.3, "centre_eV": -3.26, "lower_mark_eV": -4.4, "upper_mark_eV": -2.4}, "S 3p": {"electrons_per_atom": 4.6, "centre_eV": -5.04, "lower_mark_eV": -6.5, "upper_mark_eV": -3.0}}, "states_at_the_fermi_level_per_eV_per_atom": 0.24, "mean_states_per_eV_per_atom_in_ranges_from_the_fermi_level": {"−1.5 to 0 eV": 0.48, "−0.3 to 0 eV": 0.31, "0 to 0.3 eV": 0.21, "0 to 1.5 eV": 0.33}, "shares_at_the_fermi_level_percent": {"Zr 4d": 82, "Ga 4p": 8, "C 2p": 3, "S 3p": 1, "Ga 4s": 1, "the rest": 5}, "states_at_the_fermi_level_per_eV_per_atom_of_its_element": {"Zr 4d": 0.39, "Ga 4s": 0.021, "Ga 4p": 0.15, "C 2p": 0.031, "S 3p": 0.026}}, "ground_state": {"method": "r²SCAN", "program": "our DFT code", "energy_above_hull_meV_per_atom": 21, "magnetic_order": "none"}, "notes_on_the_results": {"notes": ["Part of Zr 4d lies far down, among the s bands, which pull its lower mark down to −8.2 eV, so that isn't given as a value.", "Within 1.5 eV of the Fermi level the density of states, per eV and atom and averaged over about 0.1 eV, is highest (0.92) at −1.20 eV. It stays above half of that from −1.43 to −1.07 eV. Within 1.5 eV of the Fermi level it is lowest (0.19) at +0.30 eV."]}, "run_times": {"this_property": ["Our DFT code, r²SCAN single point with density of states (8 atoms, 432 k-points, 2,420-point k-mesh for the density of states): 47 s on 4 vCPUs (AMD EPYC)."]}}